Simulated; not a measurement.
{"material": "Fm-3m TiN(100) on Pa-3 PdSb₂(100)", "family": "joints between two conductors", "design": {"substrate": "PdSb2", "film": "TiN", "fit": 1}, "method": "One abrupt interface between two stoichiometric slabs in vacuum, at 0 K, with the film strained to the substrate. Indices are on the axes of each space group's standard setting. Each crystal was relaxed beforehand in r²SCAN+rVV10 in VASP. The learned potential PET-MAD ranked its faces and endings, and with D3 chose the arrangement, and but for magnetic metals and some other magnets set the film's thinning and inner displacements and each slab's far face, which DFT holds as they are. r²SCAN+rVV10 in our DFT code (PAW, 480 eV, dipole correction) relaxed up to 6 Å on each side of the interface, and the same atoms of each slab alone, for up to three pairs of endings. The values are those of the pair with the highest work of separation less the cost of its two cuts, which is the potential's less what the bare slabs gain in DFT.", "check_against_measurements": {"summary": "The works were compared with published values for 30 pairs. The 6 pairs of solid elements, whose values rest on estimated surface energies, were 0.27 J/m² off (root mean square), but the 24 of a metal on a carbide, nitride or boride, mostly measured as liquid drops and then raised by 28% (the median by which the solid metals' calculated surface energies exceed their liquids' measured surface tensions), were 1.3 J/m² too high on average, and their differences hardly beat predicting none (1.15 against 1.26 J/m²). The work functions of 41 faces, nearly all of elements, were 0.31 eV off, and 0.11 eV too low on average. Works between other compounds, and the distance, are unchecked. About a fifth of the library was added after this comparison: most of its magnets, ordered alloys and semimetals, every crystal of over 24 atoms, and those with Pr, Nd or a noble gas.", "properties": {"work of separation": {"bar": "missed, with an error in a change of 1.18 J/m², against a bar of 0.45 and 1.44 for predicting no change", "least_change_taken_as_resolved": "1.45 J/m²"}, "contact potential": {"bar": "missed, with an error in a change of 0.41 eV, against a bar of 0.30 and 0.82 for predicting no change", "least_change_taken_as_resolved": "0.45 eV"}}}, "warnings": ["Nothing tests how far the two crystals would react in time, or whether this interface could be grown. Other faces, endings or oxygen contents can give very different values."], "substrate": {"formula": "PdSb2", "space_group": "Pa-3", "lattice_lengths_A": [6.495, 6.495, 6.495], "face": "(100)", "cells_in_the_ending": 1, "outer_planes_before_relaxing": "Sb₂, Pd₂ at 0.8 Å, Sb₂ at 1.6 Å", "on_the_relaxed_bare_face": "each element's outermost atom lies at a depth of 0.0 Å for Sb and 0.9 Å for Pd", "bare_work_function_eV": 4.64}, "film": {"formula": "TiN", "space_group": "Fm-3m", "lattice_lengths_A": [4.233, 4.233, 4.233], "face": "(100)", "cells_in_the_ending": 1, "outer_planes_before_relaxing": "TiN, TiN at 2.1 Å", "on_the_relaxed_bare_face": "each element's outermost atom lies at a depth of 0.0 Å for N and 0.2 Å for Ti", "note": "The lattice lengths are the unstrained crystal's, and the bare levels the strained film's.", "bare_work_function_eV": 2.82}, "fit": "5 cells of TiN(100) on 1 of PdSb₂(100), with [031] along [010], in 42.2 Å² and 84 atoms; the film is strained by −2.9% and −2.9% in the plane and +1.2% along its normal", "values": {"work_of_separation_J_per_m2": 1.07, "shortest_distance_across_A": 2.84, "contact_potential_eV": -1.82}, "standard_errors": {}, "definitions": {"work_of_separation_J_per_m2": "The energy to part the interface into two relaxed slabs, with the film still strained.", "shortest_distance_across_A": "The shortest distance between an atom of the substrate and one of the film.", "contact_potential_eV": "The film's work function less the substrate's, on the bare faces that join."}, "search": ["the learned potential PET-MAD, with D3's dispersion, relaxed 32 placings, and has a work of separation of 1.16 J/m² for this one", "PdSb₂ ends, before relaxing and in one cell of its face, in Sb₂, Pd₂ at 0.8 Å, Sb₂ at 1.6 Å", "TiN ends, before relaxing and in one cell of its face, in TiN, TiN at 2.1 Å"], "other_endings": [], "bonding": "shortest distance across 2.84 Å (Ti–Sb, the film's atom first); contacts within 1.17 times their covalent radii and 0.7 Å of both atoms' shortest: Ti–Sb 4.7 per nm² at 2.84–2.85 Å", "structure": {"cell_A": [[6.495, 0.0, 0.0], [0.0, 6.495, 0.0], [0.0, 0.0, 38.4]], "symbols": "Sb Sb Pd Pd Sb Sb Sb Sb Pd Pd Sb Sb Sb Sb Pd Pd Sb Sb Sb Sb Pd Pd Sb Sb Ti N Ti N Ti N Ti N Ti N Ti N Ti N Ti N Ti N Ti N Ti N Ti N Ti N Ti N Ti N Ti N Ti N Ti N Ti N Ti N Ti N Ti N Ti N Ti N Ti N Ti N Ti N Ti N Ti N Ti N", "substrate_atoms": 24, "positions_from_the_learned_potential_A": [[4.18, 4.78, 6.9], [5.55, 1.54, 6.91], [6.45, 3.81, 7.87], [3.29, 0.56, 7.87], [2.4, 2.99, 8.27], [0.84, 6.24, 8.27], [4.14, 5.63, 9.97], [5.6, 2.38, 9.98], [0.02, 0.02, 10.82], [3.22, 3.26, 10.82], [2.43, 0.82, 11.61], [0.82, 4.07, 11.61], [4.09, 4.08, 13.24], [5.65, 0.85, 13.23], [6.49, 3.24, 14.06], [3.26, 6.48, 14.06], [2.42, 2.41, 14.79], [0.84, 5.66, 14.8], [4.09, 5.8, 16.58], [5.7, 2.53, 16.58], [0.03, 0.1, 17.14], [3.26, 3.38, 17.09], [2.34, 1.06, 17.93], [0.93, 4.27, 17.96], [1.7, 5.78, 31.28], [2.35, 1.24, 31.5], [2.35, 1.24, 29.25], [1.7, 5.78, 29.27], [1.7, 5.78, 27.15], [2.35, 1.24, 27.12], [2.34, 1.24, 24.98], [1.7, 5.78, 25.03], [1.7, 5.79, 22.89], [2.35, 1.23, 22.86], [2.36, 1.23, 20.75], [1.71, 5.78, 20.75], [3.0, 3.18, 31.28], [3.65, 5.13, 31.5], [3.65, 5.13, 29.25], [3.0, 3.18, 29.27], [3.0, 3.19, 27.15], [3.65, 5.13, 27.12], [3.64, 5.14, 25.0], [3.0, 3.18, 25.03], [2.98, 3.18, 22.88], [3.65, 5.13, 22.85], [3.64, 5.12, 20.83], [3.0, 3.19, 20.71], [5.6, 4.48, 31.28], [6.25, 6.43, 31.5], [6.25, 6.43, 29.25], [5.6, 4.48, 29.27], [5.6, 4.49, 27.15], [6.25, 6.43, 27.12], [6.25, 6.43, 24.95], [5.6, 4.49, 25.02], [5.6, 4.48, 22.88], [6.24, 6.44, 22.83], [6.25, 6.44, 20.79], [5.58, 4.48, 20.7], [0.4, 1.88, 31.28], [1.05, 3.84, 31.5], [1.05, 3.83, 29.25], [0.4, 1.89, 29.27], [0.4, 1.89, 27.15], [1.06, 3.84, 27.12], [1.05, 3.84, 24.97], [0.4, 1.89, 25.02], [0.41, 1.88, 22.88], [1.05, 3.84, 22.86], [1.04, 3.83, 20.76], [0.39, 1.89, 20.69], [4.3, 0.59, 31.28], [4.95, 2.54, 31.5], [4.95, 2.53, 29.25], [4.3, 0.59, 29.27], [4.3, 0.59, 27.15], [4.95, 2.54, 27.12], [4.95, 2.53, 24.96], [4.3, 0.59, 25.02], [4.29, 0.59, 22.87], [4.95, 2.53, 22.85], [4.95, 2.53, 20.83], [4.31, 0.58, 20.69]], "relaxed_positions_A": [[4.18, 4.78, 6.9], [5.55, 1.54, 6.91], [6.45, 3.81, 7.87], [3.29, 0.56, 7.87], [2.4, 2.99, 8.27], [0.84, 6.24, 8.27], [4.14, 5.63, 9.97], [5.6, 2.38, 9.98], [0.02, 0.02, 10.82], [3.22, 3.26, 10.82], [2.43, 0.82, 11.61], [0.82, 4.07, 11.61], [4.07, 4.05, 13.24], [5.67, 0.8, 13.24], [6.48, 3.22, 14.04], [3.26, 6.46, 14.05], [2.42, 2.37, 14.78], [0.82, 5.62, 14.79], [4.06, 5.84, 16.58], [5.7, 2.57, 16.56], [-0.01, 0.14, 17.17], [3.26, 3.41, 17.09], [2.29, 1.11, 17.91], [0.93, 4.32, 17.94], [1.7, 5.8, 31.28], [2.35, 1.25, 31.5], [2.35, 1.25, 29.25], [1.7, 5.8, 29.28], [1.71, 5.8, 27.16], [2.36, 1.25, 27.12], [2.35, 1.25, 24.97], [1.7, 5.8, 25.03], [1.7, 5.8, 22.89], [2.36, 1.25, 22.85], [2.36, 1.26, 20.75], [1.71, 5.81, 20.77], [3.0, 3.2, 31.28], [3.65, 5.15, 31.5], [3.65, 5.15, 29.25], [3.0, 3.2, 29.28], [3.0, 3.2, 27.16], [3.65, 5.15, 27.12], [3.65, 5.15, 24.96], [3.0, 3.2, 25.03], [2.99, 3.2, 22.89], [3.65, 5.15, 22.83], [3.65, 5.15, 20.82], [3.01, 3.21, 20.74], [5.6, 4.5, 31.28], [6.25, 6.45, 31.5], [6.25, 6.45, 29.25], [5.6, 4.5, 29.28], [5.6, 4.5, 27.16], [6.25, 6.45, 27.12], [6.25, 6.45, 24.96], [5.6, 4.5, 25.03], [5.61, 4.5, 22.88], [6.25, 6.45, 22.82], [6.25, 6.45, 20.77], [5.58, 4.5, 20.73], [0.41, 1.9, 31.28], [1.06, 3.85, 31.5], [1.05, 3.85, 29.25], [0.4, 1.9, 29.28], [0.41, 1.9, 27.16], [1.06, 3.85, 27.12], [1.05, 3.85, 24.97], [0.41, 1.9, 25.03], [0.42, 1.91, 22.88], [1.05, 3.85, 22.85], [1.05, 3.86, 20.75], [0.4, 1.91, 20.72], [4.3, 0.6, 31.28], [4.95, 2.55, 31.5], [4.95, 2.55, 29.25], [4.3, 0.6, 29.28], [4.3, 0.61, 27.16], [4.95, 2.55, 27.12], [4.95, 2.55, 24.96], [4.3, 0.6, 25.03], [4.3, 0.61, 22.88], [4.95, 2.56, 22.83], [4.95, 2.55, 20.82], [4.31, 0.6, 20.71]], "largest_force_eV_per_A": 0.049}, "run_times": ["structure search with the learned potential PET-MAD and D3 (84 atoms): 153 s on 16 vCPUs (AMD EPYC).", "r²SCAN+rVV10 relaxation of a slab in our DFT code, 3 runs (24 to 84 atoms): 93 to 463 s each on 16 vCPUs (Intel Xeon).", "r²SCAN+rVV10 single point of a slab in our DFT code, 3 runs (24 to 84 atoms): 72 to 168 s each on 16 vCPUs (Intel Xeon)."]}